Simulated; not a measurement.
{"formula": "Au7Sn5", "space_group": "P-1", "property": "Mössbauer parameters", "of": {"nucleus": "119Sn"}, "method": {"name": "r²SCAN", "program": "dft", "known_error": "In our tests its isomer shifts missed 27 measured ones by 0.12 mm/s on average, and its splittings were typically a quarter off, and too large for tin(II)."}, "notes": ["The parameters are for atoms at rest. Velocities are for the γ ray of 23.87 keV. The splitting has the sign of eQVzz, for the excited level's tabulated quadrupole moment Q of −132 mb (Stone, IAEA, INDC(NDS)-0833, 2021). A site's number counts its element's sites in the structure's order.", "The isomer shift is against CaSnO₃ or SnO₂, from the density at the nucleus by a straight line that is fitted to the measured shifts of 27 sites. How well it ranks similar crystals hasn't been tested.", "Spin–orbit coupling is left out, which can move the gradients at and beside Au and Sn. In our tests it moved some heavy elements' by next to nothing, and Bi's in Bi₂Se₃ by over half.", "Where the asymmetry is near 1, the signs and Vzz's axis say little."], "structure": {"cell": {"a": 3.957, "b": 6.581, "c": 11.166, "alpha": 73.92, "beta": 82.69, "gamma": 72.4}, "sites": [["Au", "1a", 0, 0, 0], ["Au", "2i", 0.1353, 0.574, 0.7271], ["Au", "2i", 0.1652, 0.1663, 0.5064], ["Au", "2i", 0.1881, 0.7769, 0.2549], ["Sn", "1h", 0.5, 0.5, 0.5], ["Sn", "2i", 0.3599, 0.3285, 0.9587], ["Sn", "2i", 0.4768, 0.8988, 0.7321]], "relaxed_in": "r²SCAN", "starting_structure": "a calculated one from the Alexandria database"}, "values": {"sites": {"Sn1": {"isomer_shift_mm_per_s": 2.49, "quadrupole_splitting_mm_per_s": 0.71, "Vzz_1e21_V_per_m2": -8.2, "asymmetry": 0.55, "Vzz_axis": "at 35° to its shortest bond (to Au)"}, "Sn2": {"isomer_shift_mm_per_s": 2.51, "quadrupole_splitting_mm_per_s": 0.57, "Vzz_1e21_V_per_m2": -6.19, "asymmetry": 0.87, "Vzz_axis": "at 28° to its shortest bond (to Au)"}, "Sn3": {"isomer_shift_mm_per_s": 2.57, "quadrupole_splitting_mm_per_s": 0.63, "Vzz_1e21_V_per_m2": -7.53, "asymmetry": 0.17, "Vzz_axis": "at 42° to its shortest bond (to Au)"}}, "mean_isomer_shift_mm_per_s": 2.53}, "ground_state": {"method": "r²SCAN", "program": "dft", "energy_above_hull_meV_per_atom": 72, "magnetic_order": "none"}, "notes_on_the_results": {"notes": ["At Sn2, a coarser mesh of k-points changes the quadrupole splitting by 0.05 mm/s.", "By Löwdin's projections, Sn1's valence shell holds 1.75 s and 2.63 p electrons, of which the p orbital along the axis of Vzz holds 0.94 electrons, and the two across it 0.84 each on average; Sn2's valence shell holds 1.68 s and 2.57 p electrons, of which the p orbital along the axis of Vzz holds 0.90 electrons, and the two across it 0.83 each on average; Sn3's valence shell holds 1.75 s and 2.57 p electrons, of which the p orbital along the axis of Vzz holds 0.92 electrons, and the two across it 0.82 each on average. These counts move charge from anions to cations, so they compare only between sites with like neighbours, and to about 0.03 electron. In our tests an imbalance of under 0.2 electron followed the gradient poorly. In a few test crystals an s electron was worth about +3.6 mm/s of shift, and a p electron −0.4."]}, "run_times": {"this_property": ["r²SCAN single point with electric field gradients, 2 runs (12 atoms): 26 s (800 k-points) and 58 s (416 k-points) on 16 vCPUs.", "r²SCAN single point (12 atoms, 384 k-points): 24 s on 16 vCPUs (AMD EPYC).", "Together these used 29 vCPU-minutes."]}}